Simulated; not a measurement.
{"formula": "CaBeAsF", "space_group": "P4/nmm", "property": "Bader charges", "method": {"name": "r²SCAN, with Bader's analysis of the density", "program": "our DFT code", "known_error": "In our tests on over 100 crystals, our DFT code's and VASP's mean charges of an element differed by 0.01 e in the median, and by about 0.3 e at most, in perchlorates, where our DFT code's match a calculation with all the electrons."}, "notes": ["A Bader charge is not an oxidation state: in a salt it's usually smaller, and in an alloy it also counts how the atoms share the space.", "Our own script averages the atoms' charges, and gives any maximum of the density on a bond between two like atoms of a non-metal or metalloid to those atoms.", "The remaining notes are on the crystal's structure and ground state.", "The gap in r²SCAN is typically 20 to 30% too narrow, by our tests."], "structure": {"origin_choice": 2, "cell": {"a": 3.793, "c": 8.626}, "sites": [["Ca", "2c", 0.25, 0.25, 0.3457], ["Be", "2a", 0.75, 0.25, 0], ["As", "2c", 0.25, 0.25, 0.8436], ["F", "2b", 0.75, 0.25, 0.5]], "relaxed_in": "r²SCAN", "starting_structure": "a calculated one, made by putting other elements into a structure from the Materials Project or the Crystallography Open Database and relaxing it with the learned potential PET-OMat"}, "values": {"mean_charges_e": {"Ca": 1.59, "Be": 1.58, "As": -2.32, "F": -0.86}, "mean_basin_volumes_Å3": {"Ca": 12.3, "Be": 2.6, "As": 34.3, "F": 12.8}}, "ground_state": {"method": "r²SCAN", "program": "our DFT code", "energy_above_hull_meV_per_atom": 0, "magnetic_order": "none"}, "run_times": {"this_property": ["Our DFT code, r²SCAN single point with Bader charges (8 atoms, 294 k-points): 20 s on 4 vCPUs (Intel Xeon)."]}}